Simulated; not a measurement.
{"material": "PdH on Ge(001)", "family": "metallic compounds on silicon and germanium", "design": {"semiconductor": "Ge", "face": "(001)", "contact": "PdH"}, "name": "PdH on Ge(001)", "semiconductor": "Ge", "semiconductor_face": "(001)", "contact": "PdH", "contact_structure": "relaxed from COD 1539199", "contact_space_group": "Fm-3m", "spin": "none, so any magnetic order is left out", "terminating_element": null, "segregated_element": null, "method": "Periodic cells of alternating semiconductor and contact, each with two interfaces and its own orientation of the contact, which takes the strain. The learned potential PET-MAD chose each cell's endings and arrangement. Our DFT code then relaxed all but the semiconductor's middle in r²SCAN (PAW, 480 eV). A barrier joins r²SCAN's Fermi level to the bulk's HSE06 band edges through the electrostatic potential in that middle, with spin–orbit coupling in the valence edge. It and the interface energy are means of the cell's two interfaces. The interface energy is against the bulk semiconductor and the strained contact, whose strain energy is the learned potential's, at the chemical potentials given, which are in the middle of any range that is left free, and against the pure element for any added atoms. That with no reservoir has each cell at the potentials that favour it least, of those that the two crystals allow. A relaxation has settled once its forces are under 0.12 eV/Å and the next step promises under 0.03 eV, or once they are under 0.35 eV/Å and two steps have gained under 0.03 eV.", "check_against_measurements": {"summary": "This method failed its comparison with measurements on such contacts. Against published barriers of 12 compound contacts on Si and Ge, half of them sputtered nitrides and most with one reading, it was 0.30 eV off (root mean square). The difference between two contacts was 0.36 eV off, which is worse than the 0.26 eV of predicting none, and had the right sign in only 7 of 18 pairs that differ by 0.2 eV or more. Three of the nitrides, including the worst miss, had an amorphous layer at the interface, which the calculation lacks, but it fails without them too. SiGe and interface energies are unchecked. So these values are this method's, and aren't known to be a real contact's.", "properties": {}}, "known_limit": "In the comparison with measurements, six of the seven contacts on Ge whose electron barriers were calculated under 0.35 eV measure 0.49 to 0.60 eV. So a low calculated electron barrier on Ge, or a high one for holes, is probably not a real contact's.", "notes": ["every interface is clean and at 0 K; the search lets the outer 3 to 4 Å of each crystal mix, which for a reactive metal can take up most or all of the contact, as that may be only 11 Å thick", "the search is short and can miss the lowest arrangement, and the barriers have no image lowering or band bending", "the k-mesh is shifted to leave out the zone's centre, so states at a band's very edge aren't sampled; a negative barrier means that the Fermi level lies in the band, and its size is rough", "VASP supplied the band edges' small steps from the k-mesh to the true extrema, and the spin–orbit shift"], "caution": "Some of these results are doubtful; see the notes after them.", "electron_barrier_eV": 0.6, "hole_barrier_eV": 0.05, "hse06_band_gap_eV": 0.65, "interface_energy_J_per_m2": -0.03, "interface_energy_with_no_reservoir_J_per_m2": 0.04, "values_are": "means over the cells", "cells_without_a_result": 0, "barrier_standard_error_eV": 0.07, "barrier_standard_error_is": "from the 0.14 eV by which such a contact's cells usually scatter", "chemical_potentials_against_the_elements_eV": {"Ge": 0.0, "Pd": -0.07, "H": -0.07}, "cells": [{"contact_face": "(110)", "contact_strains_percent": [3.8, -2.1], "area_angstrom2": 48.3, "formula": "H29Ge48Pd37", "electron_barrier_eV": 0.66, "hole_barrier_eV": -0.01, "interface_energy_J_per_m2": -0.17, "k_mesh": [6, 4, 1], "largest_force_eV_per_angstrom": 0.058, "relaxation_settled": true, "thickest_mixed_layer_angstrom": 3.3, "contact_atoms": 66, "contact_atoms_over_3.6_angstrom_from_the_semiconductors": 29, "structure_from_the_learned_potential": {"lattice_angstrom": [[4.013, 4.013, 0.0], [-8.027, 4.013, 0.0], [-1.73, -1.15, 35.858]], "species": ["H", "H", "H", "H", "Pd", "Pd", "Pd", "Pd", "H", "H", "Pd", "Pd", "Pd", "Ge", "Ge", "H", "H", "Pd", "Ge", "Pd", "Pd", "Pd", "Ge", "Pd", "Ge", "Ge", "Ge", "Ge", "Ge", "Ge", "Ge", "Ge", "Ge", "Ge", "Ge", "Ge", "Ge", "Ge", "Ge", "Ge", "Ge", "Ge", "Ge", "Ge", "Ge", "Ge", "Ge", "Ge", "Ge", "Ge", "Ge", "Ge", "Ge", "Ge", "Ge", "Ge", "Ge", "Ge", "Ge", "Ge", "Ge", "Ge", "Ge", "Ge", "Ge", "Pd", "H", "Pd", "Pd", "Ge", "Ge", "Pd", "Pd", "Ge", "Pd", "H", "Pd", "Pd", "H", "Pd", "H", "H", "Pd", "Pd", "Pd", "Pd", "H", "H", "H", "H", "Pd", "H", "Pd", "H", "Pd", "H", "Pd", "H", "Pd", "H", "Pd", "H", "Pd", "H", "Pd", "H", "Pd", "H", "Pd", "H", "Pd", "H", "Pd", "H"], "cartesian_positions_angstrom": [[0.601, 4.021, -15.69], [-4.545, 5.459, -15.737], [-2.373, 7.177, -15.764], [-1.554, 2.316, -15.636], [-2.847, 3.735, -15.606], [2.032, 2.673, -15.37], [0.021, 0.664, -15.282], [-0.993, 6.056, -15.339], [-1.797, 4.696, -14.487], [1.378, 1.295, -14.357], [-3.569, 5.909, -14.116], [-0.342, 3.599, -14.057], [-2.391, 1.616, -13.801], [-4.406, 3.597, -13.468], [2.956, 3.647, -13.223], [0.447, 4.677, -12.875], [-2.609, 5.774, -12.622], [-6.322, 5.498, -12.584], [-0.676, 2.222, -12.058], [-2.374, 4.073, -12.016], [-0.228, 5.872, -11.623], [-3.784, 6.506, -11.412], [-5.721, 5.916, -10.093], [-0.034, 0.961, -10.125], [-2.415, 2.112, -10.0], [-1.946, 5.961, -9.903], [1.981, 3.936, -8.698], [-5.936, 3.988, -8.536], [-2.052, 3.997, -8.463], [-0.013, 0.04, -7.204], [0.018, 3.99, -7.144], [-4.006, 4.036, -7.013], [-4.016, 6.084, -5.682], [0.004, 1.999, -5.701], [0.001, 5.993, -5.679], [-2.007, 2.007, -4.257], [-2.007, 6.02, -4.257], [-6.02, 6.02, -4.257], [-2.007, 4.013, -2.838], [-6.02, 4.013, -2.838], [2.007, 4.013, -2.838], [0.0, 0.0, -1.419], [0.0, 4.013, -1.419], [-4.013, 4.013, -1.419], [0.0, 2.007, 0.0], [0.0, 6.02, 0.0], [-4.013, 6.02, 0.0], [-2.007, 6.02, 1.419], [2.007, 2.007, 1.419], [-2.007, 2.007, 1.419], [-6.02, 4.013, 2.838], [2.007, 4.013, 2.838], [-2.007, 4.013, 2.838], [0.0, 4.013, 4.257], [-4.013, 4.013, 4.257], [-8.027, 4.013, 4.257], [0.031, 6.032, 5.678], [-4.081, 6.049, 5.711], [0.01, 1.962, 5.7], [-2.012, 6.079, 7.036], [-1.982, 1.884, 7.12], [1.944, 2.02, 7.211], [-1.901, 4.003, 8.298], [1.366, 4.053, 8.657], [-5.679, 3.233, 9.203], [-5.655, 5.643, 9.558], [0.693, 1.478, 9.988], [-0.502, 4.972, 10.143], [-3.439, 3.926, 10.231], [-3.707, 6.713, 10.66], [-1.386, 2.773, 11.011], [2.188, 4.137, 10.972], [0.535, 1.467, 11.676], [-4.593, 2.538, 12.113], [-4.809, 5.029, 12.436], [1.473, 4.252, 12.748], [-0.327, 4.098, 12.923], [-2.871, 7.025, 12.949], [-3.116, 5.219, 13.027], [-2.286, 2.051, 13.151], [1.644, 1.97, 13.222], [-0.238, 0.405, 13.24], [2.485, 3.36, 14.023], [-2.619, 4.533, 14.57], [0.349, 1.52, 14.487], [-4.642, 2.57, 14.614], [-1.288, 3.257, 14.442], [-5.999, 3.818, 14.807], [-4.388, 6.259, 14.835], [0.686, 5.28, 14.854], [-2.119, 2.024, 15.993], [-3.776, 3.768, 16.03], [-5.159, 5.049, 15.964], [1.125, 2.633, 16.097], [-0.085, 4.002, 15.906], [-1.877, 5.693, 16.133], [-3.172, 7.034, 15.919], [-0.681, 0.897, 15.959], [-2.642, 4.513, 17.506], [-4.474, 6.117, 17.428], [2.341, 3.54, 17.36], [1.057, 4.842, 17.123], [-4.701, 2.511, 17.427], [-6.313, 4.297, 17.65], [0.344, 1.533, 17.395], [-1.346, 3.247, 17.744], [-3.201, 7.16, 18.887], [-0.551, 0.377, 18.55], [-2.14, 1.988, 18.904], [-3.509, 3.265, 18.592], [-5.195, 5.136, 18.886], [1.116, 2.77, 19.386], [-0.163, 4.008, 19.027], [-1.623, 5.683, 18.814]]}, "structure_relaxed_in_r2scan": {"lattice_angstrom": [[4.013, 4.013, 0.0], [-8.027, 4.013, 0.0], [-1.759, -1.146, 35.858]], "species": ["H", "H", "H", "H", "Pd", "Pd", "Pd", "Pd", "H", "H", "Pd", "Pd", "Pd", "Ge", "Ge", "H", "H", "Pd", "Ge", "Pd", "Pd", "Pd", "Ge", "Pd", "Ge", "Ge", "Ge", "Ge", "Ge", "Ge", "Ge", "Ge", "Ge", "Ge", "Ge", "Ge", "Ge", "Ge", "Ge", "Ge", "Ge", "Ge", "Ge", "Ge", "Ge", "Ge", "Ge", "Ge", "Ge", "Ge", "Ge", "Ge", "Ge", "Ge", "Ge", "Ge", "Ge", "Ge", "Ge", "Ge", "Ge", "Ge", "Ge", "Ge", "Ge", "Pd", "H", "Pd", "Pd", "Ge", "Ge", "Pd", "Pd", "Ge", "Pd", "H", "Pd", "Pd", "H", "Pd", "H", "H", "Pd", "Pd", "Pd", "Pd", "H", "H", "H", "H", "Pd", "H", "Pd", "H", "Pd", "H", "Pd", "H", "Pd", "H", "Pd", "H", "Pd", "H", "Pd", "H", "Pd", "H", "Pd", "H", "Pd", "H", "Pd", "H"], "cartesian_positions_angstrom": [[0.606, 3.943, -15.686], [-4.493, 5.489, -15.728], [-2.35, 7.177, -15.798], [-1.537, 2.339, -15.692], [-2.812, 3.719, -15.616], [2.07, 2.678, -15.388], [0.033, 0.685, -15.255], [-0.979, 6.069, -15.353], [-1.762, 4.687, -14.526], [1.437, 1.307, -14.396], [-3.545, 5.836, -14.091], [-0.34, 3.585, -14.084], [-2.406, 1.587, -13.78], [-4.377, 3.541, -13.457], [2.987, 3.638, -13.211], [0.47, 4.647, -12.858], [-2.61, 5.756, -12.588], [-6.289, 5.481, -12.654], [-0.638, 2.209, -12.093], [-2.38, 4.027, -11.978], [-0.261, 5.827, -11.598], [-3.808, 6.463, -11.406], [-5.76, 5.931, -10.075], [-0.072, 0.958, -10.148], [-2.42, 2.165, -10.016], [-1.978, 5.984, -9.861], [1.955, 3.96, -8.692], [-5.962, 4.004, -8.505], [-2.06, 4.018, -8.435], [-0.034, 0.034, -7.175], [0.004, 4.012, -7.116], [-4.018, 4.049, -6.992], [-4.021, 6.082, -5.667], [0.004, 2.004, -5.695], [-0.002, 6.008, -5.668], [-2.007, 2.007, -4.257], [-2.007, 6.02, -4.257], [-6.02, 6.02, -4.257], [-2.007, 4.013, -2.838], [-6.02, 4.013, -2.838], [2.007, 4.013, -2.838], [0.0, 0.0, -1.419], [0.0, 4.013, -1.419], [-4.013, 4.013, -1.419], [0.0, 2.007, 0.0], [0.0, 6.02, 0.0], [-4.013, 6.02, 0.0], [-2.007, 6.02, 1.419], [2.007, 2.007, 1.419], [-2.007, 2.007, 1.419], [-6.02, 4.013, 2.838], [2.007, 4.013, 2.838], [-2.007, 4.013, 2.838], [0.0, 4.013, 4.257], [-4.013, 4.013, 4.257], [-8.027, 4.013, 4.257], [0.024, 6.024, 5.673], [-4.061, 6.046, 5.699], [0.018, 1.961, 5.694], [-2.012, 6.066, 7.042], [-1.981, 1.882, 7.101], [1.974, 2.11, 7.166], [-1.943, 3.985, 8.306], [1.415, 4.075, 8.693], [-5.674, 3.253, 9.204], [-5.615, 5.69, 9.526], [0.76, 1.502, 10.01], [-0.507, 4.921, 10.092], [-3.434, 3.89, 10.246], [-3.702, 6.77, 10.685], [-1.342, 2.752, 10.994], [2.173, 4.159, 11.019], [0.555, 1.414, 11.68], [-4.605, 2.487, 12.089], [-4.781, 5.004, 12.446], [1.476, 4.32, 12.746], [-0.312, 4.089, 12.932], [-2.838, 7.024, 12.966], [-3.12, 5.236, 13.021], [-2.309, 2.098, 13.148], [1.681, 1.916, 13.211], [-0.177, 0.427, 13.301], [2.506, 3.35, 13.955], [-2.637, 4.531, 14.577], [0.359, 1.543, 14.511], [-4.66, 2.564, 14.64], [-1.284, 3.306, 14.464], [-6.019, 3.812, 14.84], [-4.426, 6.281, 14.849], [0.66, 5.292, 14.896], [-2.124, 2.022, 15.987], [-3.778, 3.767, 16.008], [-5.175, 5.043, 15.979], [1.097, 2.614, 16.084], [-0.118, 4.016, 15.943], [-1.885, 5.677, 16.16], [-3.196, 7.041, 15.92], [-0.664, 0.901, 15.917], [-2.672, 4.498, 17.509], [-4.445, 6.105, 17.432], [2.336, 3.536, 17.356], [1.069, 4.868, 17.195], [-4.723, 2.506, 17.433], [-6.322, 4.3, 17.644], [0.323, 1.545, 17.412], [-1.31, 3.206, 17.595], [-3.192, 7.166, 18.86], [-0.587, 0.409, 18.565], [-2.148, 1.974, 18.867], [-3.516, 3.246, 18.578], [-5.203, 5.168, 18.907], [1.119, 2.802, 19.386], [-0.184, 4.01, 19.028], [-1.646, 5.731, 18.883]]}}, {"contact_face": "(100)", "contact_strains_percent": [-2.1, -2.1], "area_angstrom2": 64.4, "formula": "H46Ge64Pd56", "electron_barrier_eV": 0.53, "hole_barrier_eV": 0.12, "interface_energy_J_per_m2": -0.11, "k_mesh": [4, 4, 1], "largest_force_eV_per_angstrom": 0.061, "relaxation_settled": true, "thickest_mixed_layer_angstrom": 0.0, "contact_atoms": 102, "contact_atoms_over_3.6_angstrom_from_the_semiconductors": 80, "structure_from_the_learned_potential": {"lattice_angstrom": [[8.027, 0.0, 0.0], [0.0, 8.027, 0.0], [-4.006, 1.983, 37.51]], "species": ["H", "H", "H", "H", "H", "H", "Pd", "Pd", "Pd", "Pd", "Pd", "Pd", "Pd", "Pd", "H", "H", "H", "H", "H", "Pd", "Pd", "Pd", "Pd", "Pd", "Pd", "Pd", "Pd", "Ge", "Ge", "Ge", "Ge", "Ge", "Ge", "Ge", "Ge", "Ge", "Ge", "Ge", "Ge", "Ge", "Ge", "Ge", "Ge", "Ge", "Ge", "Ge", "Ge", "Ge", "Ge", "Ge", "Ge", "Ge", "Ge", "Ge", "Ge", "Ge", "Ge", "Ge", "Ge", "Ge", "Ge", "Ge", "Ge", "Ge", "Ge", "Ge", "Ge", "Ge", "Ge", "Ge", "Ge", "Ge", "Ge", "Ge", "Ge", "Ge", "Ge", "Ge", "Ge", "Ge", "Ge", "Ge", "Ge", "Ge", "Ge", "Ge", "Ge", "Ge", "Ge", "Ge", "Ge", "Pd", "Pd", "Pd", "Pd", "Pd", "Pd", "Pd", "Pd", "H", "H", "H", "H", "H", "H", "Pd", "Pd", "Pd", "Pd", "Pd", "Pd", "Pd", "Pd", "H", "H", "H", "H", "H", "Pd", "H", "Pd", "H", "Pd", "H", "Pd", "H", "Pd", "H", "Pd", "H", "Pd", "H", "Pd", "H", "Pd", "H", "Pd", "H", "Pd", "H", "Pd", "H", "Pd", "H", "Pd", "H", "Pd", "H", "Pd", "H", "Pd", "H", "Pd", "H", "Pd", "H", "Pd", "H", "Pd", "H", "Pd", "H", "Pd", "H", "Pd", "H"], "cartesian_positions_angstrom": [[7.913, 3.994, -15.338], [3.956, 3.959, -15.324], [-0.001, 0.167, -15.25], [3.869, 0.108, -14.96], [5.87, 6.06, -15.371], [5.845, 2.139, -15.432], [6.011, 4.019, -15.133], [6.048, 8.035, -15.149], [8.057, 2.032, -15.075], [2.035, 4.024, -15.119], [2.0, 8.032, -15.105], [8.048, 6.01, -15.11], [3.999, 1.998, -15.068], [4.011, 6.05, -15.114], [1.89, 1.92, -14.872], [1.876, 6.113, -14.834], [6.051, 8.031, -13.09], [6.047, 4.023, -13.096], [2.064, 4.016, -12.992], [6.031, 5.96, -13.019], [6.033, 2.083, -13.005], [2.018, 1.998, -12.935], [4.105, 8.031, -12.95], [7.965, 8.032, -12.944], [2.016, 6.042, -12.944], [8.066, 4.024, -12.902], [3.993, 4.025, -12.898], [4.049, 6.072, -11.454], [8.015, 1.981, -11.458], [8.012, 6.066, -11.457], [4.047, 1.974, -11.456], [2.017, 6.036, -10.005], [2.018, 2.003, -10.004], [6.032, 2.013, -9.953], [6.03, 6.028, -9.951], [2.012, 4.02, -8.58], [2.012, 8.033, -8.557], [6.028, 4.021, -8.533], [6.028, 8.034, -8.526], [8.043, 4.017, -7.118], [4.008, 4.018, -7.122], [8.039, 8.03, -7.108], [4.011, 8.03, -7.111], [4.011, 6.021, -5.686], [4.011, 2.012, -5.687], [0.004, 6.021, -5.686], [0.004, 2.012, -5.686], [6.02, 2.007, -4.257], [6.02, 6.02, -4.257], [2.007, 2.007, -4.257], [2.007, 6.02, -4.257], [6.02, 4.013, -2.838], [6.02, 8.027, -2.838], [2.007, 4.013, -2.838], [2.007, 8.027, -2.838], [0.0, 0.0, -1.419], [0.0, 4.013, -1.419], [4.013, 0.0, -1.419], [4.013, 4.013, -1.419], [0.0, 2.007, 0.0], [0.0, 6.02, 0.0], [4.013, 2.007, 0.0], [4.013, 6.02, 0.0], [2.007, 6.02, 1.419], [2.007, 2.007, 1.419], [6.02, 6.02, 1.419], [6.02, 2.007, 1.419], [2.007, 8.027, 2.838], [2.007, 4.013, 2.838], [6.02, 8.027, 2.838], [6.02, 4.013, 2.838], [4.013, 4.013, 4.257], [4.013, 0.0, 4.257], [8.027, 4.013, 4.257], [8.027, 0.0, 4.257], [4.001, 6.02, 5.681], [4.005, 2.007, 5.688], [8.028, 6.019, 5.687], [8.024, 2.006, 5.687], [6.009, 6.01, 7.102], [2.004, 6.016, 7.133], [2.0, 1.998, 7.132], [6.014, 2.004, 7.117], [6.019, 8.012, 8.524], [2.005, 4.003, 8.562], [2.008, 8.021, 8.569], [6.01, 4.013, 8.542], [8.008, 4.036, 10.015], [8.002, 7.999, 10.02], [4.039, 8.015, 10.031], [4.014, 4.0, 10.038], [7.929, 2.011, 11.455], [2.019, 8.037, 11.489], [6.01, 4.062, 11.535], [4.071, 1.993, 11.5], [3.964, 6.008, 11.495], [6.014, 7.96, 11.541], [0.034, 6.011, 11.495], [1.999, 3.947, 11.516], [5.98, 1.932, 11.647], [2.022, 6.012, 11.697], [1.03, 1.082, 12.597], [6.109, 7.933, 13.935], [5.987, 4.08, 13.512], [1.892, 3.919, 13.435], [4.024, 8.01, 13.622], [4.044, 4.044, 13.677], [8.011, 8.005, 13.639], [-0.0, 4.011, 13.635], [6.039, 6.016, 13.676], [6.006, 2.003, 13.668], [1.996, 5.994, 13.647], [2.069, 2.047, 13.722], [3.995, 1.842, 13.958], [4.17, 5.908, 13.931], [-0.001, 6.077, 13.948], [2.283, 7.746, 14.076], [7.751, 2.267, 14.113], [2.023, 8.022, 15.832], [5.878, 5.883, 16.143], [0.034, 6.03, 15.832], [3.892, 3.887, 15.614], [2.02, 4.034, 15.905], [5.896, 1.845, 16.185], [0.025, 2.02, 15.85], [4.052, 7.878, 16.183], [6.033, 8.033, 15.816], [1.91, 5.93, 16.099], [4.02, 6.024, 15.836], [-0.054, 3.943, 16.087], [6.054, 4.033, 15.884], [1.895, 1.85, 15.684], [4.026, 2.029, 15.834], [-0.042, 7.902, 16.149], [0.003, 8.023, 17.999], [3.945, 5.873, 18.306], [6.022, 6.024, 18.011], [2.11, 3.806, 17.729], [0.023, 4.034, 18.042], [3.998, 1.874, 18.308], [6.014, 2.023, 17.997], [1.934, 8.016, 18.305], [4.045, 8.037, 18.007], [-0.169, 5.901, 18.342], [2.038, 6.06, 18.07], [6.086, 3.847, 17.716], [3.996, 4.017, 18.082], [0.15, 1.834, 18.335], [2.018, 1.974, 18.041], [5.98, 7.875, 18.365], [6.03, 8.059, 20.187], [1.881, 5.869, 19.925], [4.053, 6.016, 20.228], [-0.067, 3.85, 19.959], [6.04, 3.98, 20.22], [2.056, 2.049, 20.502], [4.019, 2.007, 20.212], [-0.163, 7.935, 20.515], [2.031, 8.022, 20.228], [5.915, 5.785, 20.563], [-0.008, 6.026, 20.217], [4.168, 3.864, 19.914], [1.996, 4.012, 20.254], [6.116, 1.935, 20.417], [0.002, 2.0, 20.178], [3.939, 7.895, 20.502]]}, "structure_relaxed_in_r2scan": {"lattice_angstrom": [[8.027, 0.0, 0.0], [0.0, 8.027, 0.0], [-4.008, 1.95, 37.442]], "species": ["H", "H", "H", "H", "H", "H", "Pd", "Pd", "Pd", "Pd", "Pd", "Pd", "Pd", "Pd", "H", "H", "H", "H", "H", "Pd", "Pd", "Pd", "Pd", "Pd", "Pd", "Pd", "Pd", "Ge", "Ge", "Ge", "Ge", "Ge", "Ge", "Ge", "Ge", "Ge", "Ge", "Ge", "Ge", "Ge", "Ge", "Ge", "Ge", "Ge", "Ge", "Ge", "Ge", "Ge", "Ge", "Ge", "Ge", "Ge", "Ge", "Ge", "Ge", "Ge", "Ge", "Ge", "Ge", "Ge", "Ge", "Ge", "Ge", "Ge", "Ge", "Ge", "Ge", "Ge", "Ge", "Ge", "Ge", "Ge", "Ge", "Ge", "Ge", "Ge", "Ge", "Ge", "Ge", "Ge", "Ge", "Ge", "Ge", "Ge", "Ge", "Ge", "Ge", "Ge", "Ge", "Ge", "Ge", "Pd", "Pd", "Pd", "Pd", "Pd", "Pd", "Pd", "Pd", "H", "H", "H", "H", "H", "H", "Pd", "Pd", "Pd", "Pd", "Pd", "Pd", "Pd", "Pd", "H", "H", "H", "H", "H", "Pd", "H", "Pd", "H", "Pd", "H", "Pd", "H", "Pd", "H", "Pd", "H", "Pd", "H", "Pd", "H", "Pd", "H", "Pd", "H", "Pd", "H", "Pd", "H", "Pd", "H", "Pd", "H", "Pd", "H", "Pd", "H", "Pd", "H", "Pd", "H", "Pd", "H", "Pd", "H", "Pd", "H", "Pd", "H", "Pd", "H", "Pd", "H"], "cartesian_positions_angstrom": [[7.907, 3.956, -15.34], [3.955, 3.96, -15.299], [0.02, 0.094, -15.254], [3.885, 0.102, -15.101], [5.885, 6.034, -15.342], [5.85, 2.131, -15.4], [6.011, 4.018, -15.138], [6.027, 8.04, -15.154], [8.067, 2.022, -15.088], [2.016, 4.026, -15.071], [1.997, 8.036, -15.054], [8.054, 6.025, -15.108], [3.978, 2.008, -15.082], [3.992, 6.04, -15.118], [1.869, 1.917, -14.718], [1.904, 6.125, -14.73], [6.058, 8.04, -13.154], [6.06, 4.024, -13.121], [2.102, 4.023, -13.05], [6.033, 6.02, -13.075], [6.035, 2.018, -13.091], [2.011, 2.043, -12.855], [4.049, 8.026, -12.954], [8.012, 8.027, -12.939], [2.01, 5.993, -12.883], [8.006, 4.02, -12.903], [4.048, 4.022, -12.909], [4.094, 6.069, -11.45], [7.938, 1.974, -11.445], [7.955, 6.059, -11.444], [4.111, 1.966, -11.454], [2.012, 6.031, -10.046], [2.012, 2.001, -10.058], [6.02, 2.006, -9.88], [6.022, 6.03, -9.895], [2.007, 4.013, -8.62], [2.004, 8.031, -8.602], [6.019, 4.02, -8.493], [6.019, 8.028, -8.478], [8.055, 4.015, -7.129], [3.984, 4.015, -7.128], [8.054, 8.029, -7.116], [3.983, 8.029, -7.117], [4.002, 6.019, -5.69], [4.003, 2.011, -5.689], [0.011, 6.018, -5.69], [0.011, 2.012, -5.69], [6.02, 2.007, -4.257], [6.02, 6.02, -4.257], [2.007, 2.007, -4.257], [2.007, 6.02, -4.257], [6.02, 4.013, -2.838], [6.02, 8.027, -2.838], [2.007, 4.013, -2.838], [2.007, 8.027, -2.838], [0.0, 0.0, -1.419], [0.0, 4.013, -1.419], [4.013, 0.0, -1.419], [4.013, 4.013, -1.419], [0.0, 2.007, 0.0], [0.0, 6.02, 0.0], [4.013, 2.007, 0.0], [4.013, 6.02, 0.0], [2.007, 6.02, 1.419], [2.007, 2.007, 1.419], [6.02, 6.02, 1.419], [6.02, 2.007, 1.419], [2.007, 8.027, 2.838], [2.007, 4.013, 2.838], [6.02, 8.027, 2.838], [6.02, 4.013, 2.838], [4.013, 4.013, 4.257], [4.013, 0.0, 4.257], [8.027, 4.013, 4.257], [8.027, 0.0, 4.257], [3.981, 6.018, 5.692], [3.995, 2.008, 5.697], [8.053, 6.017, 5.698], [8.038, 2.007, 5.697], [6.013, 6.008, 7.056], [2.007, 6.023, 7.19], [2.002, 1.995, 7.166], [6.017, 2.011, 7.089], [6.002, 8.006, 8.456], [2.0, 3.991, 8.613], [2.005, 8.036, 8.634], [6.003, 4.026, 8.501], [7.958, 4.036, 10.02], [7.918, 7.962, 10.009], [4.112, 7.991, 10.038], [4.058, 3.992, 10.042], [7.955, 1.989, 11.476], [2.004, 7.99, 11.4], [6.008, 3.996, 11.615], [4.044, 1.977, 11.511], [4.011, 5.988, 11.517], [6.013, 7.986, 11.659], [-0.026, 5.994, 11.513], [1.996, 3.966, 11.485], [5.973, 1.905, 11.68], [2.091, 6.043, 11.752], [1.107, 1.041, 12.524], [6.165, 8.036, 13.978], [6.039, 4.142, 13.546], [1.882, 3.863, 13.334], [3.99, 7.976, 13.67], [4.037, 4.032, 13.699], [8.05, 7.996, 13.671], [-0.002, 3.977, 13.664], [6.041, 6.006, 13.707], [5.991, 1.963, 13.696], [1.98, 5.972, 13.62], [2.074, 2.025, 13.692], [4.027, 1.864, 13.945], [4.161, 5.98, 13.907], [-0.041, 6.034, 13.924], [2.235, 7.704, 14.1], [7.757, 2.204, 14.096], [2.021, 7.99, 15.854], [5.912, 5.937, 16.112], [0.018, 6.0, 15.851], [3.936, 3.972, 15.573], [2.001, 3.998, 15.883], [5.868, 1.888, 16.168], [0.027, 1.968, 15.858], [3.943, 7.935, 16.157], [6.026, 8.007, 15.831], [1.907, 5.941, 16.083], [4.013, 5.988, 15.864], [-0.001, 4.056, 16.057], [6.043, 3.99, 15.875], [1.888, 1.97, 15.601], [4.006, 1.994, 15.841], [-0.056, 8.0, 16.139], [-0.008, 7.992, 18.009], [3.989, 5.947, 18.146], [6.013, 5.986, 17.987], [2.078, 3.838, 17.782], [0.004, 3.981, 18.02], [4.011, 1.9, 18.271], [6.005, 1.981, 17.991], [2.015, 8.071, 18.23], [4.018, 7.999, 18.007], [-0.117, 6.004, 18.274], [2.017, 5.998, 18.047], [6.012, 3.897, 17.727], [3.999, 3.978, 18.05], [0.102, 1.895, 18.298], [2.005, 1.956, 18.028], [6.013, 7.928, 18.288], [6.017, 8.005, 20.156], [1.996, 5.976, 19.913], [4.032, 5.981, 20.182], [-0.045, 3.937, 19.89], [6.018, 3.961, 20.18], [2.078, 2.081, 20.442], [4.018, 1.967, 20.177], [-0.063, 7.996, 20.427], [2.0, 7.978, 20.193], [5.989, 5.834, 20.528], [-0.023, 5.972, 20.169], [4.161, 3.935, 19.894], [1.998, 3.968, 20.196], [6.081, 1.99, 20.415], [-0.024, 1.972, 20.154], [4.113, 7.92, 20.464]]}}, {"contact_face": "(100)", "contact_strains_percent": [3.2, 3.2], "area_angstrom2": 80.5, "formula": "H53Ge90Pd64", "electron_barrier_eV": 0.66, "hole_barrier_eV": -0.0, "interface_energy_J_per_m2": 0.02, "k_mesh": [4, 4, 1], "largest_force_eV_per_angstrom": 0.043, "relaxation_settled": true, "thickest_mixed_layer_angstrom": 4.6, "contact_atoms": 117, "contact_atoms_over_3.6_angstrom_from_the_semiconductors": 53, "structure_from_the_learned_potential": {"lattice_angstrom": [[4.013, 8.027, 0.0], [-8.027, 4.013, 0.0], [-2.143, 2.037, 38.899]], "species": ["H", "H", "H", "H", "H", "H", "H", "H", "Pd", "Pd", "Pd", "Pd", "Pd", "Pd", "Pd", "Pd", "Pd", "H", "Ge", "Ge", "H", "Ge", "Ge", "Pd", "Ge", "Pd", "Pd", "Pd", "Pd", "Pd", "Ge", "H", "Pd", "Pd", "Ge", "Ge", "Ge", "Pd", "Ge", "Ge", "Ge", "Ge", "Ge", "Ge", "Ge", "Ge", "Ge", "Ge", "Ge", "Ge", "Ge", "Ge", "Ge", "Ge", "Ge", "Ge", "Ge", "Ge", "Ge", "Ge", "Ge", "Ge", "Ge", "Ge", "Ge", "Ge", "Ge", "Ge", "Ge", "Ge", "Ge", "Ge", "Ge", "Ge", "Ge", "Ge", "Ge", "Ge", "Ge", "Ge", "Ge", "Ge", "Ge", "Ge", "Ge", "Ge", "Ge", "Ge", "Ge", "Ge", "Ge", "Ge", "Ge", "Ge", "Ge", "Ge", "Ge", "Ge", "Ge", "Ge", "Ge", "Ge", "Ge", "Ge", "Ge", "Ge", "Ge", "Ge", "Ge", "Pd", "Ge", "Ge", "Ge", "Ge", "Ge", "Pd", "Pd", "Pd", "Ge", "H", "Ge", "Pd", "Pd", "H", "Pd", "Pd", "Pd", "Pd", "Pd", "Ge", "H", "Ge", "H", "Pd", "H", "Pd", "Pd", "Ge", "Pd", "H", "Pd", "Pd", "Pd", "H", "Pd", "H", "H", "H", "H", "H", "H", "H", "H", "Pd", "Pd", "Pd", "Pd", "Pd", "Pd", "Pd", "Pd", "Pd", "H", "H", "H", "H", "H", "H", "H", "H", "H", "Pd", "Pd", "Pd", "Pd", "Pd", "Pd", "Pd", "Pd", "Pd", "H", "H", "H", "H", "H", "H", "H", "H", "H", "Pd", "Pd", "Pd", "Pd", "Pd", "Pd", "Pd", "Pd", "Pd", "H", "H", "H", "H", "H", "H", "H", "H", "H"], "cartesian_positions_angstrom": [[-1.674, 9.109, -16.706], [0.715, 8.068, -16.733], [-1.879, 1.98, -16.39], [-6.361, 6.847, -16.307], [-4.556, 8.524, -16.327], [-7.653, 4.387, -16.113], [-4.232, 4.849, -16.22], [0.003, 6.07, -16.107], [-1.806, 5.906, -16.066], [-3.166, 3.212, -16.026], [2.048, 7.146, -15.884], [0.775, 4.43, -15.888], [-4.621, 6.824, -15.833], [-5.883, 4.169, -15.613], [-3.183, 9.521, -15.736], [-0.457, 8.559, -15.302], [-0.544, 1.681, -15.121], [-4.738, 10.131, -15.122], [-1.342, 4.085, -14.562], [-2.562, 7.441, -14.362], [1.133, 5.04, -14.276], [-4.472, 2.685, -13.994], [-6.234, 6.009, -13.922], [-3.637, 5.089, -13.723], [1.66, 8.285, -13.714], [-4.298, 10.955, -13.591], [0.55, 4.026, -12.988], [-4.541, 7.709, -12.893], [-2.134, 9.333, -12.926], [-2.058, 2.586, -12.808], [-6.74, 4.231, -12.201], [2.034, 4.258, -12.143], [0.182, 8.526, -11.779], [-4.503, 3.277, -11.539], [-0.042, 6.062, -11.582], [-3.99, 5.814, -11.327], [-4.199, 9.708, -11.376], [2.93, 8.226, -11.284], [-0.0, 2.512, -11.11], [-2.428, 2.143, -10.151], [-2.004, 9.908, -10.127], [-1.936, 5.997, -10.003], [1.806, 6.02, -9.933], [-5.955, 6.056, -9.814], [2.02, 8.108, -8.633], [-1.963, 7.986, -8.572], [-2.009, 4.016, -8.557], [-6.034, 3.924, -8.57], [-5.969, 8.074, -8.436], [0.028, 8.036, -7.139], [4.0, 8.042, -7.137], [-4.026, 4.001, -7.122], [-0.002, 3.991, -7.099], [-3.942, 8.053, -7.082], [0.002, 10.03, -5.687], [-4.01, 6.015, -5.691], [-4.012, 10.065, -5.68], [0.002, 1.994, -5.677], [0.0, 6.023, -5.698], [2.007, 6.02, -4.257], [-2.007, 2.007, -4.257], [-2.007, 6.02, -4.257], [-2.007, 10.033, -4.257], [-6.02, 6.02, -4.257], [2.007, 8.027, -2.838], [-2.007, 4.013, -2.838], [-2.007, 8.027, -2.838], [-6.02, 4.013, -2.838], [-6.02, 8.027, -2.838], [-4.013, 8.027, -1.419], [0.0, 0.0, -1.419], [0.0, 4.013, -1.419], [0.0, 8.027, -1.419], [-4.013, 4.013, -1.419], [-4.013, 10.033, 0.0], [0.0, 2.007, 0.0], [0.0, 6.02, 0.0], [0.0, 10.033, 0.0], [-4.013, 6.02, 0.0], [-2.007, 6.02, 1.419], [-2.007, 10.033, 1.419], [-6.02, 6.02, 1.419], [2.007, 6.02, 1.419], [-2.007, 2.007, 1.419], [-2.007, 8.027, 2.838], [-6.02, 4.013, 2.838], [-6.02, 8.027, 2.838], [2.007, 8.027, 2.838], [-2.007, 4.013, 2.838], [0.0, 4.013, 4.257], [0.0, 8.027, 4.257], [-4.013, 4.013, 4.257], [-4.013, 8.027, 4.257], [0.0, 0.0, 4.257], [0.003, 6.024, 5.669], [0.017, 10.026, 5.717], [-4.069, 6.022, 5.665], [-3.973, 10.04, 5.659], [-0.04, 2.004, 5.724], [-2.05, 6.014, 7.051], [-6.049, 6.052, 7.142], [2.056, 6.045, 7.048], [-2.005, 10.064, 7.154], [-2.022, 1.99, 7.231], [-2.16, 8.017, 8.514], [-5.847, 4.078, 8.64], [1.921, 4.117, 8.538], [-2.033, 4.091, 8.615], [2.144, 7.931, 8.65], [-3.81, 10.707, 9.687], [-0.076, 7.358, 9.648], [-7.578, 5.194, 10.093], [-4.154, 8.137, 10.013], [0.057, 4.812, 10.099], [-3.911, 4.61, 10.229], [-1.299, 2.763, 10.702], [-1.903, 9.108, 11.104], [2.579, 8.11, 11.558], [0.52, 9.535, 11.427], [1.886, 6.478, 11.706], [-3.076, 11.081, 12.15], [-0.006, 7.061, 12.095], [-4.496, 6.508, 11.767], [-5.954, 7.554, 12.189], [-4.86, 9.391, 12.367], [-4.645, 3.498, 12.409], [-2.142, 4.908, 12.228], [-7.048, 5.506, 12.481], [0.568, 4.347, 12.58], [-1.24, 2.526, 13.142], [-5.318, 5.279, 13.039], [-2.378, 7.314, 12.884], [-3.271, 4.476, 13.427], [-2.125, 9.608, 14.021], [-0.454, 9.998, 13.716], [0.996, 8.931, 13.949], [-4.397, 11.701, 14.254], [1.574, 6.226, 14.29], [-0.93, 6.122, 14.621], [-3.385, 9.04, 15.398], [-4.14, 7.638, 14.588], [-2.672, 3.676, 14.857], [-5.366, 5.124, 14.877], [-7.253, 4.932, 15.033], [0.235, 2.717, 15.024], [-5.897, 7.013, 15.162], [-0.381, 4.405, 15.197], [-3.677, 5.955, 15.111], [-4.474, 3.624, 15.262], [-0.727, 7.644, 15.57], [-2.828, 1.871, 15.412], [-1.488, 9.99, 15.815], [-3.845, 11.13, 15.891], [0.759, 7.298, 16.572], [-4.867, 9.792, 16.37], [-1.913, 8.506, 16.635], [-0.656, 4.495, 16.988], [-5.932, 7.199, 17.005], [-3.25, 5.823, 16.819], [-1.982, 1.816, 16.907], [-7.366, 4.492, 16.891], [-4.686, 3.128, 16.904], [-2.389, 3.646, 16.982], [0.164, 2.669, 17.074], [-5.544, 4.724, 17.114], [-0.152, 8.805, 17.229], [2.38, 8.006, 17.066], [-3.299, 9.348, 17.716], [-1.47, 6.109, 17.094], [1.611, 4.928, 17.046], [-4.144, 7.308, 17.162], [1.363, 5.261, 18.87], [-3.878, 8.046, 18.792], [-1.282, 6.589, 18.84], [-0.004, 2.48, 18.95], [-5.309, 5.163, 18.936], [-2.672, 3.842, 18.934], [2.673, 7.851, 18.873], [-2.586, 10.592, 18.876], [0.04, 9.188, 18.94], [1.888, 9.519, 18.801], [-3.529, 12.176, 18.724], [-0.68, 10.887, 18.896], [0.5, 6.876, 19.084], [-4.952, 9.541, 19.186], [-1.982, 8.176, 19.184], [-0.814, 4.198, 18.945], [-6.178, 6.788, 18.986], [-3.486, 5.491, 19.052], [-6.008, 7.207, 20.848], [-3.316, 5.945, 20.838], [-0.697, 4.514, 20.908], [-7.367, 4.489, 20.991], [-4.578, 3.234, 21.03], [-1.983, 1.825, 21.105], [-4.653, 9.939, 20.929], [-1.933, 8.606, 20.953], [0.716, 7.171, 20.968], [2.487, 7.63, 20.691], [-2.94, 10.012, 20.525], [0.278, 8.913, 21.073], [1.117, 4.756, 20.708], [-4.203, 7.502, 20.974], [-1.548, 6.132, 21.183], [-0.192, 2.077, 20.773], [-5.574, 4.858, 20.841], [-2.676, 3.459, 20.7]]}, "structure_relaxed_in_r2scan": {"lattice_angstrom": [[4.013, 8.027, 0.0], [-8.027, 4.013, 0.0], [-2.067, 2.032, 38.919]], "species": ["H", "H", "H", "H", "H", "H", "H", "H", "Pd", "Pd", "Pd", "Pd", "Pd", "Pd", "Pd", "Pd", "Pd", "H", "Ge", "Ge", "H", "Ge", "Ge", "Pd", "Ge", "Pd", "Pd", "Pd", "Pd", "Pd", "Ge", "H", "Pd", "Pd", "Ge", "Ge", "Ge", "Pd", "Ge", "Ge", "Ge", "Ge", "Ge", "Ge", "Ge", "Ge", "Ge", "Ge", "Ge", "Ge", "Ge", "Ge", "Ge", "Ge", "Ge", "Ge", "Ge", "Ge", "Ge", "Ge", "Ge", "Ge", "Ge", "Ge", "Ge", "Ge", "Ge", "Ge", "Ge", "Ge", "Ge", "Ge", "Ge", "Ge", "Ge", "Ge", "Ge", "Ge", "Ge", "Ge", "Ge", "Ge", "Ge", "Ge", "Ge", "Ge", "Ge", "Ge", "Ge", "Ge", "Ge", "Ge", "Ge", "Ge", "Ge", "Ge", "Ge", "Ge", "Ge", "Ge", "Ge", "Ge", "Ge", "Ge", "Ge", "Ge", "Ge", "Ge", "Ge", "Pd", "Ge", "Ge", "Ge", "Ge", "Ge", "Pd", "Pd", "Pd", "Ge", "H", "Ge", "Pd", "Pd", "H", "Pd", "Pd", "Pd", "Pd", "Pd", "Ge", "H", "Ge", "H", "Pd", "H", "Pd", "Pd", "Ge", "Pd", "H", "Pd", "Pd", "Pd", "H", "Pd", "H", "H", "H", "H", "H", "H", "H", "H", "Pd", "Pd", "Pd", "Pd", "Pd", "Pd", "Pd", "Pd", "Pd", "H", "H", "H", "H", "H", "H", "H", "H", "H", "Pd", "Pd", "Pd", "Pd", "Pd", "Pd", "Pd", "Pd", "Pd", "H", "H", "H", "H", "H", "H", "H", "H", "H", "Pd", "Pd", "Pd", "Pd", "Pd", "Pd", "Pd", "Pd", "Pd", "H", "H", "H", "H", "H", "H", "H", "H", "H"], "cartesian_positions_angstrom": [[-1.762, 9.194, -16.665], [0.644, 8.069, -16.73], [-1.948, 2.081, -16.332], [-6.341, 6.826, -16.342], [-4.51, 8.419, -16.393], [-7.644, 4.445, -16.099], [-4.46, 4.822, -16.336], [0.009, 5.969, -16.199], [-1.817, 5.926, -16.074], [-3.233, 3.322, -16.036], [1.992, 7.137, -15.882], [0.746, 4.38, -15.86], [-4.648, 6.732, -15.831], [-5.963, 4.081, -15.457], [-3.284, 9.481, -15.726], [-0.479, 8.64, -15.323], [-0.58, 1.664, -15.112], [-4.865, 10.104, -15.112], [-1.378, 4.106, -14.533], [-2.531, 7.467, -14.341], [1.091, 5.05, -14.271], [-4.369, 2.711, -13.926], [-6.217, 6.062, -13.925], [-3.561, 5.15, -13.679], [1.645, 8.269, -13.712], [-4.32, 10.956, -13.636], [0.539, 4.029, -12.988], [-4.53, 7.764, -12.899], [-2.135, 9.403, -12.93], [-2.012, 2.59, -12.75], [-6.706, 4.175, -12.284], [2.035, 4.363, -12.198], [0.203, 8.555, -11.801], [-4.492, 3.272, -11.47], [-0.008, 6.087, -11.564], [-3.987, 5.855, -11.316], [-4.19, 9.73, -11.357], [2.96, 8.214, -11.301], [0.077, 2.422, -11.14], [-2.456, 2.066, -10.126], [-2.016, 9.942, -10.067], [-1.932, 6.002, -9.994], [1.82, 5.998, -9.894], [-5.932, 6.086, -9.781], [2.008, 8.082, -8.584], [-1.951, 7.992, -8.549], [-1.997, 4.0, -8.569], [-6.029, 3.957, -8.543], [-5.951, 8.079, -8.396], [0.026, 8.029, -7.106], [4.005, 8.037, -7.121], [-4.008, 3.995, -7.12], [0.0, 3.989, -7.091], [-3.929, 8.051, -7.06], [0.002, 10.031, -5.678], [-4.005, 6.011, -5.685], [-4.009, 10.058, -5.668], [0.002, 1.992, -5.672], [-0.006, 6.017, -5.687], [2.007, 6.02, -4.257], [-2.007, 2.007, -4.257], [-2.007, 6.02, -4.257], [-2.007, 10.033, -4.257], [-6.02, 6.02, -4.257], [2.007, 8.027, -2.838], [-2.007, 4.013, -2.838], [-2.007, 8.027, -2.838], [-6.02, 4.013, -2.838], [-6.02, 8.027, -2.838], [-4.013, 8.027, -1.419], [0.0, 0.0, -1.419], [0.0, 4.013, -1.419], [0.0, 8.027, -1.419], [-4.013, 4.013, -1.419], [-4.013, 10.033, 0.0], [0.0, 2.007, 0.0], [0.0, 6.02, 0.0], [0.0, 10.033, 0.0], [-4.013, 6.02, 0.0], [-2.007, 6.02, 1.419], [-2.007, 10.033, 1.419], [-6.02, 6.02, 1.419], [2.007, 6.02, 1.419], [-2.007, 2.007, 1.419], [-2.007, 8.027, 2.838], [-6.02, 4.013, 2.838], [-6.02, 8.027, 2.838], [2.007, 8.027, 2.838], [-2.007, 4.013, 2.838], [0.0, 4.013, 4.257], [0.0, 8.027, 4.257], [-4.013, 4.013, 4.257], [-4.013, 8.027, 4.257], [0.0, 0.0, 4.257], [0.014, 6.027, 5.673], [0.038, 10.026, 5.689], [-4.066, 6.024, 5.671], [-3.976, 10.043, 5.654], [-0.033, 2.015, 5.718], [-2.041, 5.983, 7.043], [-6.049, 6.085, 7.151], [2.06, 6.076, 7.052], [-1.982, 10.067, 7.105], [-2.019, 2.01, 7.21], [-2.162, 8.016, 8.447], [-5.856, 4.064, 8.582], [1.945, 4.165, 8.567], [-2.029, 4.073, 8.638], [2.137, 7.986, 8.658], [-3.855, 10.712, 9.677], [-0.089, 7.392, 9.585], [-7.514, 5.17, 10.077], [-4.086, 8.098, 9.991], [0.077, 4.859, 10.121], [-3.954, 4.548, 10.203], [-1.184, 2.772, 10.659], [-1.876, 9.11, 11.08], [2.61, 8.128, 11.557], [0.56, 9.571, 11.388], [1.938, 6.514, 11.708], [-3.061, 11.055, 12.126], [0.033, 7.058, 12.039], [-4.509, 6.46, 11.734], [-5.878, 7.654, 12.207], [-4.858, 9.35, 12.33], [-4.635, 3.48, 12.452], [-2.098, 4.919, 12.161], [-6.999, 5.469, 12.487], [0.565, 4.321, 12.601], [-1.229, 2.413, 13.102], [-5.299, 5.249, 13.038], [-2.362, 7.311, 12.819], [-3.202, 4.352, 13.335], [-2.154, 9.574, 14.02], [-0.473, 9.97, 13.652], [0.967, 8.91, 13.955], [-4.413, 11.658, 14.229], [1.544, 6.158, 14.227], [-0.967, 6.135, 14.584], [-3.306, 8.878, 15.377], [-4.161, 7.615, 14.518], [-2.61, 3.646, 14.828], [-5.403, 5.133, 14.922], [-7.294, 4.929, 15.024], [0.207, 2.719, 15.019], [-5.941, 6.925, 15.18], [-0.666, 4.37, 15.221], [-3.756, 5.978, 15.128], [-4.416, 3.681, 15.233], [-0.722, 7.629, 15.558], [-2.86, 1.884, 15.395], [-1.495, 9.963, 15.884], [-3.845, 11.131, 15.844], [0.794, 7.272, 16.506], [-4.846, 9.774, 16.328], [-1.91, 8.466, 16.612], [-0.698, 4.479, 17.009], [-5.947, 7.163, 17.039], [-3.254, 5.811, 16.806], [-2.017, 1.784, 16.911], [-7.407, 4.477, 16.868], [-4.648, 3.142, 16.877], [-2.349, 3.575, 16.966], [0.256, 2.849, 16.925], [-5.612, 4.637, 17.059], [-0.206, 8.676, 17.358], [2.366, 7.988, 17.082], [-3.263, 9.356, 17.704], [-1.512, 6.092, 17.129], [1.724, 4.926, 17.071], [-4.19, 7.205, 17.327], [1.35, 5.266, 18.828], [-3.871, 8.119, 18.809], [-1.244, 6.625, 18.82], [-0.048, 2.431, 18.97], [-5.315, 5.129, 18.957], [-2.69, 3.797, 18.968], [2.647, 7.83, 18.873], [-2.536, 10.618, 18.863], [0.059, 9.204, 18.984], [1.974, 9.579, 18.756], [-3.594, 12.085, 18.63], [-0.588, 10.928, 18.844], [0.544, 6.892, 19.16], [-5.003, 9.523, 19.261], [-1.996, 8.123, 19.276], [-0.854, 4.189, 18.965], [-6.238, 6.733, 18.954], [-3.5, 5.401, 19.073], [-6.03, 7.207, 20.807], [-3.289, 6.013, 20.78], [-0.691, 4.521, 20.889], [-7.37, 4.492, 21.067], [-4.529, 3.297, 21.135], [-1.957, 1.833, 21.199], [-4.639, 9.945, 20.95], [-1.898, 8.649, 20.98], [0.728, 7.142, 20.987], [2.495, 7.572, 20.648], [-2.963, 9.973, 20.436], [0.343, 8.888, 21.117], [1.107, 4.762, 20.619], [-4.269, 7.509, 21.014], [-1.564, 6.056, 21.258], [-0.19, 2.073, 20.707], [-5.602, 4.755, 20.774], [-2.648, 3.442, 20.718]]}}, {"contact_face": "(100)", "contact_strains_percent": [-2.1, -2.1], "area_angstrom2": 80.5, "formula": "H66Ge78Pd72", "electron_barrier_eV": 0.57, "hole_barrier_eV": 0.08, "interface_energy_J_per_m2": 0.14, "depth_of_the_deepest_atom_whose_bonding_differs_from_the_bulks_angstrom": 4.4, "k_mesh": [4, 4, 1], "largest_force_eV_per_angstrom": 0.054, "relaxation_settled": true, "thickest_mixed_layer_angstrom": 3.2, "contact_atoms": 138, "contact_atoms_over_3.6_angstrom_from_the_semiconductors": 73, "structure_from_the_learned_potential": {"lattice_angstrom": [[4.013, 8.027, 0.0], [-8.027, 4.013, 0.0], [-1.888, 1.697, 37.467]], "species": ["H", "H", "H", "H", "H", "H", "H", "H", "H", "Pd", "Pd", "Pd", "Pd", "Pd", "Pd", "Pd", "Pd", "Pd", "H", "H", "H", "H", "H", "Pd", "Ge", "H", "Pd", "Ge", "Pd", "Pd", "Pd", "H", "H", "Pd", "Pd", "Pd", "H", "Pd", "Ge", "Ge", "Pd", "Pd", "Pd", "Pd", "Ge", "H", "Ge", "Ge", "Ge", "Ge", "Ge", "Ge", "Ge", "Ge", "Ge", "Ge", "Ge", "Ge", "Ge", "Ge", "Ge", "Ge", "Ge", "Ge", "Ge", "Ge", "Ge", "Ge", "Ge", "Ge", "Ge", "Ge", "Ge", "Ge", "Ge", "Ge", "Ge", "Ge", "Ge", "Ge", "Ge", "Ge", "Ge", "Ge", "Ge", "Ge", "Ge", "Ge", "Ge", "Ge", "Ge", "Ge", "Ge", "Ge", "Ge", "Ge", "Ge", "Ge", "Ge", "Ge", "Ge", "Ge", "Ge", "Ge", "Ge", "Ge", "Ge", "Ge", "Ge", "Ge", "Ge", "Ge", "Ge", "Ge", "Pd", "Ge", "Ge", "Pd", "Pd", "H", "Pd", "Pd", "Pd", "Pd", "Pd", "Pd", "Pd", "Ge", "H", "Ge", "H", "H", "Ge", "H", "H", "H", "Pd", "Pd", "Pd", "Pd", "H", "Pd", "Pd", "Pd", "Pd", "Pd", "Pd", "H", "H", "H", "H", "H", "H", "H", "H", "H", "Pd", "H", "Pd", "H", "Pd", "H", "Pd", "H", "Pd", "H", "Pd", "H", "Pd", "H", "Pd", "H", "Pd", "H", "Pd", "H", "Pd", "H", "Pd", "H", "Pd", "H", "Pd", "H", "Pd", "H", "Pd", "H", "Pd", "H", "Pd", "H", "Pd", "H", "Pd", "H", "Pd", "H", "Pd", "H", "Pd", "H", "Pd", "H", "Pd", "H", "Pd", "H", "Pd", "H", "Pd", "H", "Pd", "H", "Pd", "H"], "cartesian_positions_angstrom": [[-3.429, 9.143, -14.495], [0.154, 5.785, -14.496], [-5.593, 6.381, -14.413], [-0.489, 8.984, -14.259], [-3.605, 3.916, -14.313], [2.795, 8.239, -14.199], [-2.879, 6.189, -14.258], [-6.22, 3.782, -14.277], [-0.702, 3.107, -14.048], [1.379, 7.011, -13.95], [-1.547, 7.483, -13.841], [0.695, 4.203, -13.751], [-2.002, 1.834, -13.81], [-4.44, 7.742, -13.761], [-4.874, 2.796, -13.567], [-6.926, 5.393, -13.643], [-2.085, 4.665, -13.66], [-3.791, 10.666, -13.699], [2.65, 5.737, -13.469], [-2.966, 7.67, -12.743], [-2.315, 10.094, -12.768], [-3.282, 2.292, -12.581], [0.286, 0.551, -12.284], [-4.358, 5.474, -12.14], [-0.143, 6.28, -12.133], [-2.612, 4.791, -11.985], [0.036, 8.749, -11.874], [-6.264, 6.946, -11.848], [2.296, 5.341, -11.674], [2.732, 8.139, -11.657], [-2.828, 8.96, -11.495], [-4.759, 4.133, -11.157], [-4.122, 10.172, -11.055], [-6.514, 3.771, -10.985], [-3.014, 3.246, -10.921], [-0.199, 4.181, -10.846], [-3.838, 6.332, -10.649], [-2.09, 6.223, -10.354], [-1.16, 1.895, -10.068], [-1.049, 9.978, -10.018], [0.568, 6.903, -9.763], [-4.385, 7.63, -9.502], [-6.801, 6.263, -9.504], [-4.54, 10.483, -9.331], [1.556, 4.789, -8.971], [-5.188, 6.206, -8.849], [-1.856, 8.005, -8.68], [-2.117, 4.333, -8.76], [-6.081, 4.077, -8.543], [2.084, 8.333, -8.385], [-0.083, 4.037, -7.239], [-4.024, 4.041, -7.179], [0.031, 7.975, -7.078], [-3.902, 8.041, -7.142], [-3.958, 11.957, -7.012], [-0.006, 10.056, -5.722], [-4.013, 6.025, -5.711], [-4.009, 9.975, -5.642], [0.008, 2.031, -5.718], [-0.005, 5.965, -5.675], [2.007, 6.02, -4.257], [-2.007, 2.007, -4.257], [-2.007, 6.02, -4.257], [-2.007, 10.033, -4.257], [-6.02, 6.02, -4.257], [2.007, 8.027, -2.838], [-2.007, 4.013, -2.838], [-2.007, 8.027, -2.838], [-6.02, 4.013, -2.838], [-6.02, 8.027, -2.838], [-4.013, 8.027, -1.419], [0.0, 0.0, -1.419], [0.0, 4.013, -1.419], [0.0, 8.027, -1.419], [-4.013, 4.013, -1.419], [-4.013, 10.033, 0.0], [0.0, 2.007, 0.0], [0.0, 6.02, 0.0], [0.0, 10.033, 0.0], [-4.013, 6.02, 0.0], [-2.007, 6.02, 1.419], [-2.007, 10.033, 1.419], [-6.02, 6.02, 1.419], [2.007, 6.02, 1.419], [-2.007, 2.007, 1.419], [-2.007, 8.027, 2.838], [-6.02, 4.013, 2.838], [-6.02, 8.027, 2.838], [2.007, 8.027, 2.838], [-2.007, 4.013, 2.838], [0.0, 4.013, 4.257], [0.0, 8.027, 4.257], [-4.013, 4.013, 4.257], [-4.013, 8.027, 4.257], [0.0, 0.0, 4.257], [-0.027, 6.035, 5.705], [-0.018, 10.024, 5.675], [-3.972, 6.03, 5.72], [-4.01, 10.028, 5.648], [0.003, 1.998, 5.693], [2.018, 6.019, 7.045], [-2.035, 1.978, 7.098], [-2.03, 10.032, 7.095], [-5.998, 6.017, 7.112], [-1.978, 6.066, 7.259], [1.955, 4.025, 8.473], [-5.986, 4.016, 8.536], [-2.082, 3.957, 8.58], [2.124, 7.99, 8.529], [-2.085, 8.162, 8.734], [-0.027, 3.798, 9.947], [-4.198, 8.425, 10.003], [-3.915, 12.022, 10.034], [-4.063, 3.728, 10.065], [-1.263, 6.086, 10.13], [-0.53, 9.295, 10.36], [1.086, 6.838, 10.514], [0.849, 1.979, 11.311], [-1.924, 1.064, 11.454], [-5.368, 6.165, 11.346], [-4.752, 10.273, 11.52], [-2.113, 3.935, 11.827], [0.584, 4.872, 12.157], [-0.33, 7.765, 12.305], [-2.056, 10.011, 12.332], [-4.59, 7.548, 12.252], [-4.824, 4.638, 12.315], [-2.407, 6.335, 12.463], [-6.359, 3.681, 12.785], [-3.665, 2.263, 12.914], [2.221, 5.007, 12.903], [-3.474, 8.967, 12.944], [-0.385, 1.413, 13.328], [-0.856, 4.076, 13.128], [0.518, 6.198, 13.543], [-5.07, 6.228, 13.604], [-6.592, 6.72, 14.428], [-6.957, 3.85, 14.497], [-0.924, 6.137, 14.58], [1.891, 5.513, 14.607], [-4.601, 10.817, 14.742], [-1.304, 3.296, 14.642], [-3.372, 9.139, 14.73], [-3.69, 6.334, 14.713], [-0.532, 8.874, 14.884], [2.254, 8.281, 14.937], [-4.101, 3.55, 14.971], [-2.068, 7.651, 15.078], [-2.592, 4.714, 15.13], [-1.783, 10.32, 15.21], [0.324, 4.031, 15.178], [-4.9, 8.213, 15.18], [-2.871, 1.71, 15.33], [-4.854, 5.103, 15.352], [0.518, 7.356, 15.239], [-6.837, 5.349, 15.703], [-0.018, 1.517, 16.913], [-3.8, 6.439, 17.243], [-4.582, 10.761, 17.053], [-4.347, 3.559, 17.313], [-4.982, 7.988, 16.94], [-0.665, 8.577, 17.368], [-5.267, 5.194, 17.024], [-0.953, 5.922, 17.236], [-2.837, 1.965, 17.079], [-6.699, 6.854, 17.366], [0.612, 7.137, 17.024], [-7.221, 3.896, 17.36], [0.284, 4.331, 16.927], [-3.415, 9.098, 17.136], [-1.762, 10.41, 17.057], [-1.445, 3.269, 17.252], [-2.193, 7.614, 16.991], [2.151, 8.289, 17.258], [-2.444, 4.819, 16.964], [1.816, 5.482, 17.161], [2.28, 8.377, 19.198], [-5.342, 5.09, 19.277], [1.831, 5.532, 19.19], [-1.61, 10.398, 19.025], [-6.525, 6.748, 19.189], [-2.28, 7.62, 19.318], [-6.926, 3.951, 19.23], [-2.692, 4.78, 19.523], [-0.566, 8.828, 19.23], [-0.211, 1.509, 19.418], [-0.953, 5.961, 19.196], [-4.56, 10.66, 18.916], [-1.302, 3.142, 19.2], [-5.023, 7.986, 19.41], [-3.386, 9.188, 19.233], [-2.91, 1.963, 19.07], [-3.739, 6.384, 19.201], [0.625, 6.991, 19.504], [-4.119, 3.58, 19.212], [0.134, 4.404, 19.352], [0.62, 7.136, 21.351], [-6.778, 3.98, 21.167], [0.225, 4.33, 21.378], [-3.205, 9.314, 21.154], [-0.113, 1.507, 21.372], [-3.696, 6.319, 21.233], [-4.619, 10.763, 21.412], [-3.961, 3.49, 21.715], [-2.197, 7.604, 21.341], [2.397, 8.359, 21.094], [-2.551, 4.795, 21.425], [1.948, 5.579, 21.18], [-2.914, 1.952, 21.448], [-6.41, 6.726, 21.188], [-5.005, 7.984, 21.418], [-0.295, 8.757, 21.173], [-5.334, 5.214, 21.436], [-0.915, 5.981, 21.209], [-1.796, 10.467, 21.573], [-1.188, 3.085, 21.222]]}, "structure_relaxed_in_r2scan": {"lattice_angstrom": [[4.013, 8.027, 0.0], [-8.027, 4.013, 0.0], [-1.836, 1.736, 37.577]], "species": ["H", "H", "H", "H", "H", "H", "H", "H", "H", "Pd", "Pd", "Pd", "Pd", "Pd", "Pd", "Pd", "Pd", "Pd", "H", "H", "H", "H", "H", "Pd", "Ge", "H", "Pd", "Ge", "Pd", "Pd", "Pd", "H", "H", "Pd", "Pd", "Pd", "H", "Pd", "Ge", "Ge", "Pd", "Pd", "Pd", "Pd", "Ge", "H", "Ge", "Ge", "Ge", "Ge", "Ge", "Ge", "Ge", "Ge", "Ge", "Ge", "Ge", "Ge", "Ge", "Ge", "Ge", "Ge", "Ge", "Ge", "Ge", "Ge", "Ge", "Ge", "Ge", "Ge", "Ge", "Ge", "Ge", "Ge", "Ge", "Ge", "Ge", "Ge", "Ge", "Ge", "Ge", "Ge", "Ge", "Ge", "Ge", "Ge", "Ge", "Ge", "Ge", "Ge", "Ge", "Ge", "Ge", "Ge", "Ge", "Ge", "Ge", "Ge", "Ge", "Ge", "Ge", "Ge", "Ge", "Ge", "Ge", "Ge", "Ge", "Ge", "Ge", "Ge", "Ge", "Ge", "Ge", "Ge", "Pd", "Ge", "Ge", "Pd", "Pd", "H", "Pd", "Pd", "Pd", "Pd", "Pd", "Pd", "Pd", "Ge", "H", "Ge", "H", "H", "Ge", "H", "H", "H", "Pd", "Pd", "Pd", "Pd", "H", "Pd", "Pd", "Pd", "Pd", "Pd", "Pd", "H", "H", "H", "H", "H", "H", "H", "H", "H", "Pd", "H", "Pd", "H", "Pd", "H", "Pd", "H", "Pd", "H", "Pd", "H", "Pd", "H", "Pd", "H", "Pd", "H", "Pd", "H", "Pd", "H", "Pd", "H", "Pd", "H", "Pd", "H", "Pd", "H", "Pd", "H", "Pd", "H", "Pd", "H", "Pd", "H", "Pd", "H", "Pd", "H", "Pd", "H", "Pd", "H", "Pd", "H", "Pd", "H", "Pd", "H", "Pd", "H", "Pd", "H", "Pd", "H", "Pd", "H"], "cartesian_positions_angstrom": [[-3.418, 9.166, -14.499], [0.035, 5.809, -14.507], [-5.642, 6.441, -14.522], [-0.729, 8.982, -14.089], [-3.745, 3.838, -14.463], [2.789, 8.087, -14.36], [-2.874, 6.076, -14.332], [-6.269, 3.677, -14.371], [-0.782, 3.132, -14.138], [1.4, 6.927, -13.982], [-1.611, 7.314, -13.726], [0.572, 4.214, -13.748], [-1.898, 1.712, -13.821], [-4.512, 7.806, -13.866], [-4.865, 2.8, -13.55], [-6.819, 5.372, -13.671], [-2.247, 4.505, -13.762], [-3.762, 10.708, -13.687], [2.74, 5.769, -13.36], [-3.126, 7.624, -12.796], [-2.378, 10.364, -12.488], [-3.23, 2.304, -12.649], [0.337, 0.424, -12.367], [-4.296, 5.573, -12.149], [-0.05, 6.29, -12.076], [-2.658, 4.792, -12.061], [0.137, 8.744, -11.916], [-6.318, 6.954, -11.933], [2.33, 5.304, -11.668], [2.795, 8.084, -11.624], [-2.676, 8.875, -11.535], [-4.707, 4.17, -11.289], [-4.084, 9.593, -10.777], [-6.426, 3.696, -11.067], [-2.959, 3.265, -11.003], [-0.178, 4.158, -10.812], [-3.785, 6.337, -10.6], [-2.03, 6.225, -10.404], [-1.118, 1.882, -10.088], [-0.947, 9.964, -9.999], [0.633, 6.854, -9.728], [-4.31, 7.604, -9.445], [-6.712, 6.219, -9.616], [-4.493, 10.472, -9.316], [1.598, 4.718, -8.924], [-5.141, 6.218, -8.85], [-1.796, 7.989, -8.674], [-2.106, 4.323, -8.789], [-6.123, 4.05, -8.588], [2.108, 8.352, -8.399], [-0.116, 4.08, -7.218], [-4.044, 4.039, -7.223], [0.067, 8.015, -7.047], [-3.775, 8.041, -7.081], [-3.956, 11.985, -6.997], [-0.004, 10.092, -5.71], [-4.024, 6.005, -5.709], [-4.011, 9.996, -5.632], [0.009, 2.066, -5.712], [-0.008, 5.991, -5.658], [2.007, 6.02, -4.257], [-2.007, 2.007, -4.257], [-2.007, 6.02, -4.257], [-2.007, 10.033, -4.257], [-6.02, 6.02, -4.257], [2.007, 8.027, -2.838], [-2.007, 4.013, -2.838], [-2.007, 8.027, -2.838], [-6.02, 4.013, -2.838], [-6.02, 8.027, -2.838], [-4.013, 8.027, -1.419], [0.0, 0.0, -1.419], [0.0, 4.013, -1.419], [0.0, 8.027, -1.419], [-4.013, 4.013, -1.419], [-4.013, 10.033, 0.0], [0.0, 2.007, 0.0], [0.0, 6.02, 0.0], [0.0, 10.033, 0.0], [-4.013, 6.02, 0.0], [-2.007, 6.02, 1.419], [-2.007, 10.033, 1.419], [-6.02, 6.02, 1.419], [2.007, 6.02, 1.419], [-2.007, 2.007, 1.419], [-2.007, 8.027, 2.838], [-6.02, 4.013, 2.838], [-6.02, 8.027, 2.838], [2.007, 8.027, 2.838], [-2.007, 4.013, 2.838], [0.0, 4.013, 4.257], [0.0, 8.027, 4.257], [-4.013, 4.013, 4.257], [-4.013, 8.027, 4.257], [0.0, 0.0, 4.257], [-0.012, 6.036, 5.693], [-0.028, 10.031, 5.654], [-3.976, 6.026, 5.712], [-3.991, 10.026, 5.637], [0.017, 2.003, 5.677], [2.038, 6.001, 7.017], [-2.032, 1.963, 7.034], [-2.02, 10.042, 7.087], [-5.992, 6.022, 7.105], [-1.968, 6.054, 7.22], [1.996, 4.028, 8.48], [-5.98, 4.02, 8.543], [-2.025, 3.929, 8.527], [2.181, 8.001, 8.446], [-2.096, 8.165, 8.711], [0.012, 3.758, 9.918], [-4.165, 8.439, 10.047], [-3.931, 12.002, 10.026], [-4.013, 3.695, 10.014], [-1.275, 6.047, 10.073], [-0.533, 9.29, 10.346], [1.062, 6.837, 10.387], [0.828, 1.964, 11.359], [-1.982, 1.074, 11.297], [-5.366, 6.225, 11.362], [-4.856, 10.278, 11.513], [-2.141, 3.94, 11.813], [0.518, 4.908, 12.129], [-0.296, 7.734, 12.282], [-2.181, 9.86, 12.264], [-4.581, 7.552, 12.289], [-4.835, 4.613, 12.268], [-2.425, 6.348, 12.402], [-6.316, 3.591, 12.608], [-3.784, 2.276, 12.873], [2.194, 4.994, 12.784], [-3.569, 9.08, 13.103], [-0.586, 1.39, 13.242], [-0.873, 4.117, 13.098], [0.497, 6.168, 13.504], [-5.106, 6.28, 13.594], [-6.7, 6.767, 14.274], [-7.019, 3.866, 14.279], [-0.963, 6.13, 14.551], [1.92, 5.518, 14.545], [-4.646, 10.888, 15.005], [-1.444, 3.279, 14.574], [-3.341, 9.174, 14.871], [-3.732, 6.317, 14.724], [-0.516, 8.866, 14.927], [2.248, 8.291, 15.011], [-4.224, 3.556, 14.97], [-2.035, 7.674, 15.121], [-2.471, 4.962, 15.157], [-1.775, 10.433, 15.186], [0.192, 3.815, 15.227], [-4.952, 8.274, 15.18], [-2.844, 1.773, 15.313], [-4.902, 5.122, 15.422], [0.48, 7.392, 15.268], [-6.974, 5.347, 15.392], [0.094, 1.479, 16.797], [-3.799, 6.468, 17.404], [-4.598, 10.77, 17.072], [-4.282, 3.625, 17.285], [-5.014, 7.99, 16.939], [-0.607, 8.519, 17.424], [-5.213, 5.205, 17.121], [-0.947, 5.918, 17.33], [-2.813, 1.964, 17.093], [-6.609, 6.792, 17.371], [0.599, 7.096, 17.05], [-7.18, 3.946, 17.396], [0.268, 4.281, 16.915], [-3.31, 9.105, 16.822], [-1.766, 10.432, 17.082], [-1.419, 3.332, 17.379], [-2.197, 7.606, 17.025], [2.165, 8.279, 17.362], [-2.434, 4.816, 16.947], [1.835, 5.417, 17.125], [2.295, 8.358, 19.204], [-5.329, 5.026, 19.416], [1.851, 5.499, 19.223], [-1.689, 10.381, 18.911], [-6.586, 6.733, 19.203], [-2.285, 7.674, 19.408], [-6.924, 3.94, 19.268], [-2.636, 4.605, 19.691], [-0.554, 8.795, 19.213], [-0.128, 1.494, 19.554], [-0.952, 5.944, 19.225], [-4.633, 10.667, 18.893], [-1.336, 3.148, 19.239], [-4.82, 8.1, 19.526], [-3.352, 9.227, 19.305], [-2.9, 2.016, 18.98], [-3.742, 6.442, 19.269], [0.607, 6.994, 19.516], [-4.107, 3.573, 19.206], [0.301, 4.283, 19.412], [0.639, 7.127, 21.343], [-6.773, 3.871, 21.152], [0.259, 4.296, 21.372], [-3.154, 9.408, 21.167], [-0.174, 1.503, 21.398], [-3.882, 6.352, 21.203], [-4.63, 10.751, 21.49], [-3.865, 3.504, 21.937], [-2.133, 7.66, 21.395], [2.288, 8.322, 21.077], [-2.538, 4.807, 21.475], [1.899, 5.621, 21.185], [-2.998, 1.934, 21.416], [-6.521, 6.767, 21.142], [-4.953, 7.952, 21.474], [-0.373, 8.759, 21.249], [-5.374, 5.194, 21.388], [-0.999, 6.026, 21.117], [-1.864, 10.504, 21.91], [-1.195, 3.062, 21.244]]}}], "notes_on_the_results": {"notes": ["at hole barriers under 0.02 eV the Fermi level is inside r²SCAN's own valence band, whose holes may hold the barrier up", "in 3 of its 4 cells the two crystals have mixed, so the interface isn't abrupt: the barrier there is that of the mixed layer found, and not of the contact's own crystal and face, and the interface energy includes the heat of that reaction, as far as this thin cell and short search let it go", "the search could add or remove atoms at the chemical potentials given, as if from a reservoir, and the interface energy includes what that gained; had the two crystals been their only source, with pure elements left over, the same cells would give 0.04 J/m², or less if those elements reacted in turn"]}, "run_times": ["structure search with the learned potential PET-MAD, 4 runs (114 to 216 atoms): 735 to 1,522 s each on 16 vCPUs (AMD EPYC).", "r²SCAN relaxation in our DFT code, 4 runs (114 to 216 atoms): 118 to 905 s each on 16 vCPUs (AMD EPYC, Intel Xeon).", "r²SCAN single point in our DFT code (114 atoms): 414 s on 16 vCPUs (AMD EPYC).", "r²SCAN single point in our DFT code (166 atoms): 226 s on 16 vCPUs (AMD EPYC).", "r²SCAN single point in our DFT code, 2 runs (207 to 216 atoms): 194 to 227 s each on 60 vCPUs (AMD EPYC)."]}